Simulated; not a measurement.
{"formula": "Zr2Ni3Ga5", "space_group": "Cmc2_1", "property": "relaxed structure and formation energy", "method": {"name": "r²SCAN", "program": "dft", "known_error": "On alloys and other crystals with few anions or none in our tests, it missed measured formation enthalpies by 0.05 eV per atom and volumes by 1.5% on average. Its competing phases and elements may have used any of our builds. Put on one zero, their energies agreed within 0.13 meV per atom in nine of ten, but about one magnetic run in fifty ended in another state."}, "notes": ["A learned potential took the relaxation's first steps, and DFT finished it. No distortion of lower symmetry was looked for, except any that an order of spins or orbitals brings, so the crystal may be unstable against one.", "The hull is built from a list of measured and predicted phases of these elements, in the same method. Most of those were relaxed by a learned potential and then loosely by DFT, which in a few left the potential's cell as it was.", "In our tests the cohesive energies of 22 transition metals missed by 0.4 eV per atom on average, and a compound carries its elements' errors in proportion.", "The states at the Fermi level are averaged over about 0.1 eV.", "A label such as Zr1 counts that element's sites, in the structure's order.", "The formation energy is relative to ω-Zr (lower in r²SCAN than its usual form), ferromagnetic fcc Ni and α-Ga.", "Our list of phases has no other structure of this formula, so none was compared."], "values": {"formation_energy_eV_per_atom": -0.576, "energy_above_hull_meV_per_atom": 19, "cohesive_energy_eV_per_atom": 4.53, "band_gap_eV": 0.0, "states_at_fermi_level_per_eV_per_atom": 0.36, "unenhanced_sommerfeld_coefficient_mJ_per_K2_per_mol_of_atoms": 0.86, "density_g_per_cm3": 7.86, "volume_Å3_per_atom": 14.95, "magnetic_order": "none", "dimensions_of_bonding": 3, "is_polar": true, "nearest_neighbours_Å": {"Ni–Ga": 2.36, "Zr–Ni": 2.62}, "neighbours": {"Zr1": "5 Ni (1 at 2.62, 2 at 2.77 and 2 at 2.94 Å), 8 Ga at 2.82 to 3.10 Å and 2 Zr at 3.33 Å", "Zr2": "6 Ni at 2.85 to 3.35 Å and 10 Ga at 2.86 to 3.23 Å", "Ni1": "6 Ga at 2.42 to 2.63 Å and 3 Zr (1 at 2.62 and 2 at 2.85 Å)", "Ni2": "7 Ga at 2.40 to 2.46 Å and 2 Zr at 3.15 Å", "Ni3": "5 Ga at 2.36 to 2.48 Å and 5 Zr (2 at 2.77, 2 at 2.94 and 1 at 3.28 Å)", "Ga1": "3 Ni (2 at 2.36 and 1 at 2.45 Å), 5 Ga (1 at 2.73, 2 at 3.06 and 2 at 3.07 Å) and 4 Zr (2 at 2.86, 1 at 2.91 and 1 at 2.96 Å)", "Ga2": "4 Ni (1 at 2.42, 2 at 2.44 and 1 at 2.46 Å), 5 Ga (1 at 2.63, 2 at 2.82 and 2 at 3.03 Å) and 3 Zr (2 at 2.89 and 1 at 3.11 Å)", "Ga3": "3 Ni (2 at 2.40 and 1 at 2.42 Å), 4 Ga (1 at 2.63, 1 at 2.73 and 2 at 2.82 Å) and 3 Zr (2 at 2.86 and 1 at 3.04 Å)", "Ga4": "4 Ni (1 at 2.42, 1 at 2.46 and 2 at 2.63 Å), 5 Ga (1 at 2.67, 2 at 3.03 and 2 at 3.06 Å) and 3 Zr (2 at 3.10 and 1 at 3.23 Å)", "Ga5": "4 Ni (2 at 2.44, 1 at 2.45 and 1 at 2.48 Å), 1 Ga at 2.67 Å and 5 Zr (2 at 2.82, 2 at 2.98 and 1 at 2.99 Å)"}, "shortest_distances_of_other_pairs_Å": {"Ni–Ni": 3.78}, "lowest_mixture_of_other_formulas": [{"formula": "ZrNiGa2", "space_group": "Cmcm", "share_of_atoms": 0.733, "formation_energy_eV_per_atom": -0.641, "structure_is_from": "Alexandria"}, {"formula": "Ni2Ga3", "space_group": "P-3m1", "share_of_atoms": 0.167, "formation_energy_eV_per_atom": -0.426, "structure_is_from": "the Materials Project"}, {"formula": "ZrNi3Ga2", "space_group": "P6_3/mmc", "share_of_atoms": 0.1, "formation_energy_eV_per_atom": -0.537, "structure_is_from": "OQMD"}], "energy_above_that_mixture_meV_per_atom": 19}, "structure": {"cell": {"a": 4.009, "b": 23.438, "c": 6.364}, "sites": [["Zr", "4a", 0, 0.0206, 0], ["Zr", "4a", 0, 0.3279, 0.0275], ["Ni", "4a", 0, 0.1068, 0.7375], ["Ni", "4a", 0, 0.2759, 0.5379], ["Ni", "4a", 0, 0.4506, 0.7808], ["Ga", "4a", 0, 0.0992, 0.3531], ["Ga", "4a", 0, 0.2068, 0.829], ["Ga", "4a", 0, 0.2117, 0.2411], ["Ga", "4a", 0, 0.3786, 0.4996], ["Ga", "4a", 0, 0.4494, 0.1706]], "relaxed_in": "r²SCAN", "before_relaxation": {"source": "a calculated one from the Alexandria database", "space_group": "Cmc2_1", "cell": {"a": 4.051, "b": 23.679, "c": 6.422}, "sites": [["Zr", "4a", 0, 0.0203, 0], ["Zr", "4a", 0, 0.3281, 0.0286], ["Ni", "4a", 0, 0.1069, 0.7373], ["Ni", "4a", 0, 0.2761, 0.5365], ["Ni", "4a", 0, 0.4509, 0.7833], ["Ga", "4a", 0, 0.0994, 0.3518], ["Ga", "4a", 0, 0.207, 0.8266], ["Ga", "4a", 0, 0.2111, 0.2412], ["Ga", "4a", 0, 0.379, 0.5024], ["Ga", "4a", 0, 0.4498, 0.1723]]}}, "notes_on_the_results": {"notes": ["The relaxed crystal is itself among the listed phases, one from Alexandria.", "No lower state came from starting with parallel or opposed spins."]}, "run_times": {"relaxation_and_ground_state": ["The learned potential PET-OMat, first guess at the structure, which DFT may not use (20 atoms): 11 s on 4 vCPUs (Intel Xeon).", "r²SCAN single point, 9 runs (20 atoms): from 36 s (120 k-points, light settings) to 2.5 min (120 k-points, spin-polarised, light settings) on 4 vCPUs, summing to 14 min.", "r²SCAN single point, 2 runs (20 atoms, 120 k-points, spin-polarised, light settings): 15 to 26 s each on 16 vCPUs.", "r²SCAN relaxation (20 atoms, 120 k-points, 5 steps): 46 s on 4 vCPUs (AMD EPYC 9R45).", "r²SCAN single point with band energies (20 atoms, 144 k-points, bands at 186 k-points): 3.0 min on 4 vCPUs (AMD EPYC).", "Together these used 84 vCPU-minutes."]}}